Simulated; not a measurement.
{"formula": "YHf2Zn9", "space_group": "R-3m", "property": "electric field gradients and quadrupole couplings", "method": {"name": "r²SCAN", "program": "dft", "known_error": "In our tests on 74 crystals, none a known magnet or with a U, 83 quadrupole couplings lay typically 10% from the measured ones, but small ones can be far off, and in four salts with nearly degenerate d orbitals Fe's Mössbauer splittings were mostly 1.6 to 3 times too large."}, "notes": ["The gradients are for atoms at rest. Vzz is the tensor's principal value of largest size. A coupling is the size of eQVzz/h, for the isotope's tabulated quadrupole moment Q (Stone, IAEA, INDC(NDS)-0833, 2021). A site's number counts its element's sites in the structure's order.", "Spin–orbit coupling is left out, which can move the gradients at and beside Hf. In our tests it moved some heavy elements' by next to nothing, and Bi's in Bi₂Se₃ by over half.", "The gradients are those of the magnetic state, whose order, uneven filling of the orbitals or slight distortion can give a site a gradient or an asymmetry that the structure's symmetry forbids. Where it makes a site's atoms differ, the largest is given. An NQR line leaves out the hyperfine field of that order, which would split it.", "The remaining notes are on the crystal's structure and ground state.", "r²SCAN can give a metal moments that are too large, or that the real one lacks, and can choose the wrong order."], "caution": "Some of these results are doubtful; see the notes after them.", "structure": {"cell": {"a": 5.207, "c": 24.908}, "sites": [["Y", "3a", 0, 0, 0], ["Hf", "6c", 0, 0, 0.1446], ["Zn", "3b", 0, 0, 0.5], ["Zn", "6c", 0, 0, 0.3352], ["Zn", "18h", 0.1631, 0.8369, 0.2481]], "relaxed_in": "r²SCAN", "starting_structure": "a calculated one from the Alexandria database"}, "values": {"sites": {"Y": {"Vzz_1e21_V_per_m2": -1.14, "asymmetry": 0.0}, "Hf": {"Vzz_1e21_V_per_m2": 6.28, "asymmetry": 0.0, "isotope": "177Hf", "quadrupole_coupling_size_MHz": 511, "highest_NQR_line_MHz": 110}, "Zn1": {"Vzz_1e21_V_per_m2": 3.04, "asymmetry": 0.0, "Vzz_axis": "along c", "isotope": "67Zn", "quadrupole_coupling_size_MHz": 8.96, "highest_NQR_line_MHz": 2.69}, "Zn2": {"Vzz_1e21_V_per_m2": -2.73, "asymmetry": 0.0, "Vzz_axis": "along c", "isotope": "67Zn", "quadrupole_coupling_size_MHz": 8.05, "highest_NQR_line_MHz": 2.42}, "Zn3": {"Vzz_1e21_V_per_m2": 2.36, "asymmetry": 0.29, "Vzz_axis": "at 34° to its shortest bond (to Zn)", "isotope": "67Zn", "quadrupole_coupling_size_MHz": 6.97, "highest_NQR_line_MHz": 2.06}}}, "ground_state": {"method": "r²SCAN", "program": "dft", "energy_above_hull_meV_per_atom": 0, "magnetic_order": "ferromagnetic"}, "notes_on_the_results": {"notes": ["At Y and Hf, a coarser mesh of k-points may change the gradient by up to a quarter, or by 0.04 × 10²¹ V/m² where it is small."]}, "run_times": {"this_property": ["r²SCAN single point with electric field gradients, 2 runs (12 atoms, spin-polarised): 30 s (500 k-points) and 73 s (1,323 k-points) on 16 vCPUs (AMD EPYC)."]}}